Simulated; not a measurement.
{"formula": "CdBi2", "space_group": "Pnnm", "property": "relaxed structure and formation energy", "method": {"name": "r²SCAN+rVV10", "program": "our DFT code", "known_error": "On compounds with a large volume per atom in our tests, it missed measured formation enthalpies by 0.06 eV per atom and volumes by 1.7% on average. Its competing phases and elements may have used any of our builds. Put on one zero, their energies agreed within 0.13 meV per atom in nine of ten, but about one magnetic run in fifty ended in another state."}, "notes": ["A learned potential took the relaxation's first steps, and DFT finished it. No distortion of lower symmetry was looked for, except any that an order of spins or orbitals brings, so the crystal may be unstable against one.", "The hull is built from a list of measured and predicted phases of these elements, in the same method. Most of those were relaxed by a learned potential and then loosely by DFT, which in a few left the potential's cell as it was.", "Without spin–orbit coupling, which lowers free atoms of Tl, Pb, Bi and Po, the cohesive energy is too high.", "The states at the Fermi level are averaged over about 0.1 eV.", "The formation energy is relative to hcp Cd and rhombohedral Bi."], "caution": "Some of these results are doubtful; see the notes after them.", "values": {"formation_energy_eV_per_atom": 0.077, "energy_above_hull_meV_per_atom": 77, "cohesive_energy_eV_per_atom": 2.06, "band_gap_eV": 0.0, "states_at_fermi_level_per_eV_per_atom": 0.47, "unenhanced_sommerfeld_coefficient_mJ_per_K2_per_mol_of_atoms": 1.1, "density_g_per_cm3": 9.63, "volume_Å3_per_atom": 30.49, "magnetic_order": "none", "formation_energy_with_spin_orbit_eV_per_atom": 0.095, "band_gap_with_spin_orbit_eV": 0.0, "states_at_fermi_level_with_spin_orbit_per_eV_per_atom": 0.54, "dimensions_of_bonding": 3, "is_polar": false, "nearest_neighbours_Å": {"Cd–Bi": 2.96}, "neighbours": {"Cd": "6 Bi (2 at 2.96 and 4 at 3.17 Å) and 2 Cd at 3.38 Å", "Bi": "3 Cd (1 at 2.96 and 2 at 3.17 Å) and 3 Bi (1 at 3.03 and 2 at 3.38 Å)"}, "lowest_mixture_of_other_formulas": [{"formula": "Bi", "share_of_atoms": 0.667}, {"formula": "Cd", "share_of_atoms": 0.333}], "energy_above_that_mixture_meV_per_atom": 77}, "structure": {"cell": {"a": 7.193, "b": 7.53, "c": 3.378}, "sites": [["Cd", "2a", 0, 0, 0], ["Bi", "4g", 0.1555, 0.3642, 0]], "relaxed_in": "r²SCAN+rVV10", "before_relaxation": {"source": "a calculated one from the Open Quantum Materials Database", "space_group": "Pnnm", "cell": {"a": 6.975, "b": 7.904, "c": 3.39}, "sites": [["Cd", "2a", 0, 0, 0], ["Bi", "4g", 0.1525, 0.3601, 0]]}}, "notes_on_the_results": {"notes": ["The values with spin–orbit coupling rest on a further run, with no atom moved. All the others leave it out. In our tests on six compounds, our DFT code and VASP differed by 0.01 eV per atom on average in the coupling's effect on the formation energy. The coupling's change in the states at the Fermi level is only rough, above all near a band's edge, since its tetrahedra aren't corrected for the bands' curvature.", "In a separate calculation of its elastic constants at 0 K, a strain lowered the structure's energy, so it came out mechanically unstable. These values are for it undistorted.", "Another structure of this formula, one built by analogy with a form of CdAs₂, in space group I4_122, lies 10 meV per atom below the crystal. That structure has a formation energy of 0.067 eV per atom and 33.8 Å³ per atom, and is listed with 6 atoms in its primitive cell. On its own mesh of k-points, that structure's gap is zero in r²SCAN+rVV10.", "No lower state came from starting with parallel spins."]}, "run_times": {"relaxation_and_ground_state": ["The learned potential PET-MAD, first guess at the structure, which DFT may not use (6 atoms): 13 s on 4 vCPUs (Intel Xeon).", "Our DFT code, r²SCAN+rVV10 single point, 5 runs (6 atoms): from 6 s (192 k-points, light settings) to 13 s (500 k-points) on 4 vCPUs, summing to 48 s.", "Our DFT code, r²SCAN+rVV10 relaxation, 2 runs (6 atoms, 8 steps): 17 s (192 k-points) and 48 s (500 k-points) on 4 vCPUs (Intel Xeon 6975P-C).", "Our DFT code, r²SCAN+rVV10 single point with band energies (6 atoms, 280 k-points, bands at 238 k-points): 26 s on 4 vCPUs (Intel Xeon 6975P-C).", "Our DFT code, r²SCAN+rVV10 single point with density of states (6 atoms, 108 k-points, 864-point k-mesh for the density of states): 25 s on 4 vCPUs (Intel Xeon Platinum 8488C).", "Our DFT code, r²SCAN+rVV10+SOC single point with density of states (6 atoms, 108 k-points, 864-point k-mesh for the density of states): 36 s on 4 vCPUs (AMD EPYC 9R45).", "Together these used 14 vCPU-minutes."]}}